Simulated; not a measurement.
{"formula": "Hf3As2", "space_group": "Pnma", "property": "electric field gradients and quadrupole couplings", "method": {"name": "r²SCAN", "program": "dft", "known_error": "In our tests on 74 crystals, 83 quadrupole couplings of various elements lay typically 10% from the measured ones, and within 25% four times in five, though small ones can be far off."}, "notes": ["The gradients are for atoms at rest. Vzz is the tensor's principal value of largest size. A coupling is the size of eQVzz/h, for the isotope's tabulated quadrupole moment Q (Stone, IAEA, INDC(NDS)-0833, 2021). A site's number counts its element's sites in the structure's order.", "Spin–orbit coupling is left out, which can move the gradients at and beside Hf. In our tests it moved some heavy elements' by next to nothing, and Bi's in Bi₂Se₃ by over half."], "caution": "Some of these results are doubtful; see the notes after them.", "structure": {"cell": {"a": 10.502, "b": 3.669, "c": 10.051}, "sites": [["Hf", "4c", 0.0438, 0.25, 0.1257], ["Hf", "4c", 0.2133, 0.25, 0.7958], ["Hf", "4c", 0.3725, 0.25, 0.0694], ["As", "4c", 0.3061, 0.25, 0.5012], ["As", "4c", 0.4687, 0.25, 0.8237]], "relaxed_in": "r²SCAN", "starting_structure": "a calculated one from the Materials Project"}, "values": {"sites": {"Hf1": {"Vzz_1e21_V_per_m2": -1.74, "asymmetry": 0.56, "isotope": "177Hf", "quadrupole_coupling_size_MHz": 142, "highest_NQR_line_MHz": 29.4}, "Hf2": {"Vzz_1e21_V_per_m2": 11.1, "asymmetry": 0.61, "isotope": "177Hf", "quadrupole_coupling_size_MHz": 902, "highest_NQR_line_MHz": 186}, "Hf3": {"Vzz_1e21_V_per_m2": 13.3, "asymmetry": 0.93, "isotope": "177Hf", "quadrupole_coupling_size_MHz": 1081, "highest_NQR_line_MHz": 210}, "As1": {"Vzz_1e21_V_per_m2": 6.3, "asymmetry": 0.01, "Vzz_axis": "at 58° to its shortest bond (to Hf)", "isotope": "75As", "quadrupole_coupling_size_MHz": 47.4, "highest_NQR_line_MHz": 23.7}, "As2": {"Vzz_1e21_V_per_m2": 3.08, "asymmetry": 0.19, "Vzz_axis": "towards a neighbouring Hf", "isotope": "75As", "quadrupole_coupling_size_MHz": 23.1, "highest_NQR_line_MHz": 11.6}}}, "ground_state": {"method": "r²SCAN", "program": "dft", "energy_above_hull_meV_per_atom": 0, "magnetic_order": "none"}, "notes_on_the_results": {"notes": ["By Löwdin's projections, As1's p orbital along the axis of Vzz holds 1.23 electrons, and the two across it 1.27 each on average; As2's p orbital along the axis of Vzz holds 1.26 electrons, and the two across it 1.29 each on average. These counts move charge from anions to cations, so they compare only between sites with like neighbours, and to about 0.03 electron. In our tests an imbalance of under 0.2 electron followed the gradient poorly.", "At Hf1, Hf2 and Hf3, a coarser mesh of k-points may change the gradient by up to a quarter, or by 0.04 × 10²¹ V/m² where it is small.", "Where the asymmetry is near 1, Vzz's sign and axis say little."]}, "run_times": {"this_property": ["r²SCAN single point with electric field gradients, 2 runs (20 atoms): 40 s (240 k-points) and 60 s (500 k-points) on 16 vCPUs (AMD EPYC).", "r²SCAN single point (20 atoms, 240 k-points): 42 s on 16 vCPUs (AMD EPYC).", "Together these used 38 vCPU-minutes."]}}